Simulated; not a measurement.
{"formula": "Co3Al4", "space_group": "R-3m", "property": "orbital make-up of the electronic states", "method": {"name": "r²SCAN, with Löwdin's projections of the states", "program": "our DFT code", "known_error": "In our tests on 61 crystals, our DFT code and VASP agreed within 0.05 eV on a centre and 1 point on a share nine times in ten, but another choice of orbitals often changes a share by 10 to 60% of itself, and typically moves a centre by 0.1 eV, or by 0.3 for an early metal's d and 0.7 for a metal's p."}, "notes": ["Our DFT code projects the states on free atoms' orbitals, made orthogonal by Löwdin's method, and our own script averages over energy, so counts and shares are approximate.", "A shell's centre is the mean energy of the middle 80% of its filled states, over all its element's atoms, and its marks are the means around their 10% and 90% points. Its count includes its share of the bonds, so a formally empty shell has one too.", "Energies are from the Fermi level, and states are counted down to −12 eV, or −17 for Al 3p. A shell may have gaps between its marks, so its centre is a mean and needn't be a level. Weight in a distant band can pull a mark far out, and the centre too.", "Densities of states are of both spins, and are converged to about 5%, except beside narrow peaks and in dips. Those at the Fermi level are averaged over about 0.1 eV, so beside a steep edge they take in its tail.", "The rest of the states lies in shells that aren't named, such as most elements' outer s, or in no orbital, as between the atoms. Most metals' empty p shells aren't projected on, so their neighbours' counts and shares take in part of that weight.", "The remaining notes are on the crystal's structure and ground state.", "r²SCAN puts the magnetic metals Cr, Fe and Co too low in energy beside many of their compounds, so one that has been made can seem unstable, most of all where that element is among its competing phases.", "r²SCAN can give a metal moments that are too large, or that the real one lacks, and can choose the wrong order."], "values": {"filled_shells": {"Co 3d": {"electrons_per_atom": 8.0, "centre_eV": -2.42, "lower_mark_eV": -4.3, "upper_mark_eV": -1.1}, "Al 3p": {"electrons_per_atom": 2.3, "centre_eV": -4.56, "lower_mark_eV": -8.7, "upper_mark_eV": -1.4}}, "states_at_the_fermi_level_per_eV_per_atom": 0.32, "mean_states_per_eV_per_atom_in_ranges_from_the_fermi_level": {"−1.5 to 0 eV": 0.61, "−0.3 to 0 eV": 0.21, "0 to 0.3 eV": 0.42, "0 to 1.5 eV": 0.41}, "shares_at_the_fermi_level_percent": {"Co 3d": 64, "Al 3p": 25, "the rest": 11}, "states_at_the_fermi_level_per_eV_per_atom_of_its_element": {"Co 3d": 0.47, "Al 3p": 0.14}}, "structure": {"cell": {"a": 4.083, "c": 17.849}, "sites": [["Co", "3a", 0, 0, 0], ["Co", "6c", 0, 0, 0.4335], ["Al", "6c", 0, 0, 0.1333], ["Al", "6c", 0, 0, 0.2923]], "relaxed_in": "r²SCAN", "starting_structure": "a calculated one from the Open Quantum Materials Database"}, "ground_state": {"method": "r²SCAN", "program": "our DFT code", "energy_above_hull_meV_per_atom": 69, "magnetic_order": "ferromagnetic"}, "notes_on_the_results": {"notes": ["Within 1.5 eV of the Fermi level the density of states, per eV and atom and averaged over about 0.1 eV, is highest (1.31) at the lower end of that range. Within 1.5 eV of the Fermi level it is lowest (0.19) at −0.20 eV."]}, "run_times": {"this_property": ["Our DFT code, r²SCAN single point with density of states (7 atoms, 10×10×10 k-mesh, 19×19×19 k-mesh for the density of states, spin-polarised): 29 s on 16 vCPUs (AMD EPYC)."]}}